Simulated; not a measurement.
{"formula": "Rb3Ca2NpS6", "space_group": "C2/m", "property": "magnetic ordering temperature, exchange couplings and magnons", "method": {"name": "r²SCAN linear response, with a classical Monte Carlo", "program": "The DFT code and UppASD 6.0.2", "known_error": "Our tests had too few crystals with such spins to give its error."}, "notes": ["These values belong to the calculated collinear order, which may well not be the real one, and another order would have others.", "The spins are turned slightly, with all the electrons free to relax, and the energy is mapped on E = −Σ J e·e over pairs of unit vectors, so a positive J favours parallel spins.", "The response is on a k-mesh of 100 points, with 132 empty bands and a smearing of 0.05 eV.", "The Curie–Weiss temperature is much rougher than an ordering temperature, and can have the wrong sign where couplings compete.", "With the same couplings, quantum spins S would have mean-field and Curie–Weiss temperatures (S + 1)/S times as large as these classical ones.", "The remaining notes are on the crystal's structure and ground state.", "A partly filled 5f shell has several states in r²SCAN, and a calculation can end in one that is up to 0.1 eV per atom above the lowest, with another gap and another ranking of the magnetic orders.", "The ground state's moments on neptunium are the spins alone, without the orbital moments that spin–orbit coupling brings. The real moments on neptunium, and their order, may be quite different, or they may vanish.", "r²SCAN puts the filled 5f levels of neptunium too high and the empty ones too low, so the real gap may be much wider than r²SCAN's.", "r²SCAN+rVV10 can choose the wrong magnetic order, or give one to a crystal that really has none."], "caution": "Some of these results are doubtful; see the notes after them.", "structure": {"cell": {"a": 7.109, "b": 12.22, "c": 7.913, "beta": 107.11}, "sites": [["Rb", "2a", 0, 0, 0], ["Rb", "4g", 0, 0.3264, 0], ["Ca", "4h", 0, 0.166, 0.5], ["Np", "2d", 0, 0.5, 0.5], ["S", "4i", 0.254, 0, 0.695], ["S", "8j", 0.2208, 0.3449, 0.693]], "relaxed_in": "r²SCAN+rVV10", "starting_structure": "a calculated one from the Alexandria database"}, "values": {"curie_temperature_K": null}, "ground_state": {"method": "r²SCAN+rVV10", "program": "dft", "energy_above_hull_meV_per_atom": 18, "magnetic_order": "ferromagnetic", "kind_of_order_is_decided_in_this_method": false}, "notes_on_the_results": {"notes": ["Because of the f moments of Np, none of the figures below is given as a value.", "In this calculation it is an insulator. Its spins are Np 2.00 μB, with what they induce around them. Spin–orbit coupling is left out, and the functional describes the f moments of Np badly, so what follows may be far from the truth.", "The chief couplings in meV, each with the first atom's number of such neighbours: Np–Np +0.08 (4 at 7.07 Å), −0.05 (2 at 7.91 Å), +0.02 (2 at 8.95 Å), −0.02 (4 at 9.80 Å), −0.07 (2 at 12.09 Å).", "All of one atom's couplings add up to: Np +0.19 meV. The model fades them out between 7 and 14 Å, and each sum is of the faded ones, though the chief couplings are given whole.", "Cooled in UppASD, the model ends in another collinear order, 0.13 meV per spin below this order. That gain is 58.0% of the cooled state's energy. In that state the Np–Np pairs at 7.91 Å that are parallel in this order have a mean cosine of −1.00, and the Np–Np pairs at 9.80 Å that are parallel in this order have a mean cosine of −1.00.", "In a classical Monte Carlo (UppASD) the cooled state orders at 1.3 K, against 1.8 K in mean field. That state isn't the collinear order that was calculated. Couplings from small turns may not hold so far from the calculated order, so they suggest only that turning some spins would lower it. The Curie–Weiss temperature is +0.75 K for these classical spins.", "In our tests this response put near neighbours' couplings up to about 4 meV too far in favour of the order that it started from. With couplings as weak as these, that can decide whether the order is stable, and raise its temperature and its magnons' energies and speeds.", "The remaining notes are on the crystal's structure and ground state.", "The magnetic order is undecided, since the lowest states are too close to rank with confidence.", "The magnetic order is in doubt, since the runs that ranked the orders may have filled the orbitals differently."]}, "run_times": {"this_property": ["r²SCAN single point (12 atoms, 48 k-points, spin-polarised, light settings): 76 s on 4 vCPUs (Intel Xeon).", "r²SCAN single point with exchange couplings (12 atoms, 100 k-points, spin-polarised): 3.5 min on 16 vCPUs (Intel Xeon).", "UppASD, classical Heisenberg Monte Carlo temperature scan with the model's ground state (1 spin and 15 couplings per cell, supercells of some thousands of spins): 19 s on 16 vCPUs (Intel Xeon).", "Together these used 66 vCPU-minutes."]}}